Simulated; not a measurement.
{"series": "The Al–Hf system: Hall coefficients", "what_changes": "the structure, and the share of Hf where the formulas differ", "about": "These values are gathered from the members' own records, and the series may have further members that aren't given here. A pair of members is compared in the methods that have both. The methods disagree on it if two put it in opposite orders, each by more than any stated margin, and it's otherwise too close to tell if one is within that margin. Signs are counted likewise. A percentage is null where the mean size is within the margin. Agreement between methods doesn't show that they're right.", "quantities": [{"quantity": "the mean weak-field Hall coefficient at 295 K, for equal mean free paths, in 1e-10 m³/C", "methods_and_checks": ["Plane-wave PAW DFT, on perfect crystals at zero pressure, some of which may really be disordered, or stable only at another pressure or temperature. The main method is r²SCAN. Every method takes the main one's 0 K lattice. The transport is semiclassical, and the scattering isn't calculated: all states are assumed to have equal paths. The mean is a third of the Hall tensor's trace, and is negative for electrons. Our Hall coefficients missed their lab check, which was fixed beforehand for equal paths. In 15 nonmagnetic compounds at room temperature, two of them silicides and none an aluminide, the main method's differed from the measured ones by a median 59%, with one sign wrong, and 5 of 14 elements' signs were wrong too. For equal times the compounds' differed by 57%, with no sign wrong. With the phonons' own scattering they differed by 39%, with no sign wrong, in the 14 that gave a value. Most of the measurements are of films or were read off figures, and three doubtful ones were left out. Other studies of three of our worst misses, which we looked for only afterwards, differ from those used by up to tenfold and lie nearer to ours, so these figures may overstate our errors up to twofold."], "members": [{"member": "Al3Hf (I4/mmm)", "note": "For a field along at least one axis, the Hall coefficient's sign depends on the scattering.", "r²SCAN": 2.39, "PBEsol": 2.4, "LAK": 2.37, "HSE06": 2.38, "r²SCAN with spin–orbit coupling": 2.39}, {"member": "HfAl2 (P6_3/mmc)", "note": "For a field along at least one axis, the Hall coefficient's sign depends on the scattering. In r²SCAN its bands' parts of the mean Hall coefficient for equal paths nearly cancel, so unequal scattering could change even its sign. In LAK the Hall tensor's terms change sharply with energy, which our row of energies may not resolve, so at 295 K it may be 10% off or more.", "r²SCAN": 7.73, "PBEsol": 4.73, "LAK": 4.75, "HSE06": 11.1, "r²SCAN with spin–orbit coupling": 12.1}, {"member": "Hf2Al3 (Fdd2)", "note": "In HSE06 the program warned of a possible lower state, with a gap or unpaired spins, though true metals can get that warning too. None was searched for.", "r²SCAN": 4.42, "PBEsol": 4.63, "LAK": 4.12, "HSE06": 4.39, "r²SCAN with spin–orbit coupling": 4.38}, {"member": "HfAl (Cmcm)", "note": "In HSE06 the program warned of a possible lower state, with a gap or unpaired spins, though true metals can get that warning too. None was searched for. In r²SCAN its ρλ differs 3-fold between directions, so a polycrystal's Hall coefficient can lie far from this mean.", "r²SCAN": 5.18, "PBEsol": 5.01, "LAK": 5.04, "HSE06": 5.42, "r²SCAN with spin–orbit coupling": 5.4}, {"member": "Hf4Al3 (P6/mmm)", "note": "In HSE06 the program warned of a possible lower state, with a gap or unpaired spins, though true metals can get that warning too. None was searched for. The mean Hall coefficient's sign depends on the scattering: r²SCAN's for equal paths is the opposite of that for the phonons' own scattering in r²SCAN, and so may be wrong. In r²SCAN its bands' parts of the mean Hall coefficient for equal paths nearly cancel, so unequal scattering could change even its sign. In r²SCAN its ρλ differs 2.7-fold between directions, so a polycrystal's Hall coefficient can lie far from this mean.", "r²SCAN": 0.274, "PBEsol": 1.96, "LAK": -5.56, "HSE06": -6.22, "r²SCAN with spin–orbit coupling": -0.116}, {"member": "Hf2Al (I4/mcm)", "note": "In HSE06 the program warned of a possible lower state, with a gap or unpaired spins, though true metals can get that warning too. None was searched for. In r²SCAN its ρλ differs 2.1-fold between directions, so a polycrystal's Hall coefficient can lie far from this mean.", "r²SCAN": 1.89, "PBEsol": 2.14, "LAK": 2.04, "HSE06": 2.63, "r²SCAN with spin–orbit coupling": 1.55}], "agreement": {"margin": 0.05, "all methods": {"on_each_member's_sign": {"agree": 5, "disagree": 1}, "on_each_pair's_order": {"agree": 13, "disagree": 2}}, "PBEsol against r²SCAN": {"on_each_member's_sign": {"agree": 6, "disagree": 0}, "on_each_pair's_order": {"agree": 14, "disagree": 1}, "mean_difference": -0.169, "mean_absolute_difference_as_percent_of_the_mean_size": 24.3, "mean_absolute_difference_in_changes_between_members_as_percent_of_their_mean_size": 50.6}, "LAK against r²SCAN": {"on_each_member's_sign": {"agree": 5, "disagree": 1}, "on_each_pair's_order": {"agree": 14, "disagree": 1}, "mean_difference": -1.52, "mean_absolute_difference_as_percent_of_the_mean_size": 43.1, "mean_absolute_difference_in_changes_between_members_as_percent_of_their_mean_size": 79.2}, "HSE06 against r²SCAN": {"on_each_member's_sign": {"agree": 5, "disagree": 1}, "on_each_pair's_order": {"agree": 14, "disagree": 1}, "mean_difference": -0.364, "mean_absolute_difference_as_percent_of_the_mean_size": 49.7, "mean_absolute_difference_in_changes_between_members_as_percent_of_their_mean_size": 105.5}, "r²SCAN with spin–orbit coupling against r²SCAN": {"on_each_member's_sign": {"agree": 5, "disagree": 1}, "on_each_pair's_order": {"agree": 15, "disagree": 0}, "mean_difference": 0.637, "mean_absolute_difference_as_percent_of_the_mean_size": 24.5, "mean_absolute_difference_in_changes_between_members_as_percent_of_their_mean_size": 51.9}}}, {"quantity": "the mean weak-field Hall coefficient at 295 K, for equal relaxation times, in 1e-10 m³/C", "methods_and_checks": ["Plane-wave PAW DFT, on perfect crystals at zero pressure, some of which may really be disordered, or stable only at another pressure or temperature. The main method is r²SCAN. Every method takes the main one's 0 K lattice. The transport is semiclassical, and the scattering isn't calculated: all states are assumed to have equal times. The mean is a third of the Hall tensor's trace, and is negative for electrons. Our Hall coefficients missed their lab check, which was fixed beforehand for equal paths. In 15 nonmagnetic compounds at room temperature, two of them silicides and none an aluminide, the main method's differed from the measured ones by a median 59%, with one sign wrong, and 5 of 14 elements' signs were wrong too. For equal times the compounds' differed by 57%, with no sign wrong. With the phonons' own scattering they differed by 39%, with no sign wrong, in the 14 that gave a value. Most of the measurements are of films or were read off figures, and three doubtful ones were left out. Other studies of three of our worst misses, which we looked for only afterwards, differ from those used by up to tenfold and lie nearer to ours, so these figures may overstate our errors up to twofold."], "members": [{"member": "Al3Hf (I4/mmm)", "note": "For a field along at least one axis, the Hall coefficient's sign depends on the scattering.", "r²SCAN": 0.057, "PBEsol": 0.043, "LAK": 0.094, "HSE06": -0.011, "r²SCAN with spin–orbit coupling": 0.084}, {"member": "HfAl2 (P6_3/mmc)", "note": "For a field along at least one axis, the Hall coefficient's sign depends on the scattering. In r²SCAN its bands' parts of the mean Hall coefficient for equal paths nearly cancel, so unequal scattering could change even its sign. In LAK the Hall tensor's terms change sharply with energy, which our row of energies may not resolve, so at 295 K it may be 10% off or more.", "r²SCAN": 11.0, "PBEsol": 0.743, "LAK": 6.61, "HSE06": 22.0, "r²SCAN with spin–orbit coupling": 17.0}, {"member": "Hf2Al3 (Fdd2)", "note": "In HSE06 the program warned of a possible lower state, with a gap or unpaired spins, though true metals can get that warning too. None was searched for.", "r²SCAN": 3.63, "PBEsol": 3.75, "LAK": 3.38, "HSE06": 3.83, "r²SCAN with spin–orbit coupling": 3.34}, {"member": "HfAl (Cmcm)", "note": "In HSE06 the program warned of a possible lower state, with a gap or unpaired spins, though true metals can get that warning too. None was searched for. In r²SCAN its ρλ differs 3-fold between directions, so a polycrystal's Hall coefficient can lie far from this mean.", "r²SCAN": 4.16, "PBEsol": 3.98, "LAK": 4.05, "HSE06": 4.44, "r²SCAN with spin–orbit coupling": 4.07}, {"member": "Hf4Al3 (P6/mmm)", "note": "In HSE06 the program warned of a possible lower state, with a gap or unpaired spins, though true metals can get that warning too. None was searched for. The mean Hall coefficient's sign depends on the scattering: r²SCAN's for equal paths is the opposite of that for the phonons' own scattering in r²SCAN, and so may be wrong. In r²SCAN its bands' parts of the mean Hall coefficient for equal paths nearly cancel, so unequal scattering could change even its sign. In r²SCAN its ρλ differs 2.7-fold between directions, so a polycrystal's Hall coefficient can lie far from this mean.", "r²SCAN": 0.003, "PBEsol": 2.35, "LAK": -3.82, "HSE06": -5.01, "r²SCAN with spin–orbit coupling": 0.118}, {"member": "Hf2Al (I4/mcm)", "note": "In HSE06 the program warned of a possible lower state, with a gap or unpaired spins, though true metals can get that warning too. None was searched for. In r²SCAN its ρλ differs 2.1-fold between directions, so a polycrystal's Hall coefficient can lie far from this mean.", "r²SCAN": 3.26, "PBEsol": 3.02, "LAK": 3.17, "HSE06": 3.77, "r²SCAN with spin–orbit coupling": 3.24}], "agreement": {"margin": 0.05, "all methods": {"on_each_member's_sign": {"agree": 4, "disagree": 1, "too_close_to_tell": 1}, "on_each_pair's_order": {"agree": 10, "disagree": 5}}, "PBEsol against r²SCAN": {"on_each_member's_sign": {"agree": 4, "disagree": 0, "too_close_to_tell": 2}, "on_each_pair's_order": {"agree": 10, "disagree": 5}, "mean_difference": -1.37, "mean_absolute_difference_as_percent_of_the_mean_size": 59.5, "mean_absolute_difference_in_changes_between_members_as_percent_of_their_mean_size": 95.0}, "LAK against r²SCAN": {"on_each_member's_sign": {"agree": 5, "disagree": 0, "too_close_to_tell": 1}, "on_each_pair's_order": {"agree": 15, "disagree": 0}, "mean_difference": -1.44, "mean_absolute_difference_as_percent_of_the_mean_size": 39.3, "mean_absolute_difference_in_changes_between_members_as_percent_of_their_mean_size": 49.5}, "HSE06 against r²SCAN": {"on_each_member's_sign": {"agree": 4, "disagree": 0, "too_close_to_tell": 2}, "on_each_pair's_order": {"agree": 15, "disagree": 0}, "mean_difference": 1.15, "mean_absolute_difference_as_percent_of_the_mean_size": 77.2, "mean_absolute_difference_in_changes_between_members_as_percent_of_their_mean_size": 121.0}, "r²SCAN with spin–orbit coupling against r²SCAN": {"on_each_member's_sign": {"agree": 5, "disagree": 0, "too_close_to_tell": 1}, "on_each_pair's_order": {"agree": 14, "disagree": 0, "too_close_to_tell": 1}, "mean_difference": 0.957, "mean_absolute_difference_as_percent_of_the_mean_size": 29.6, "mean_absolute_difference_in_changes_between_members_as_percent_of_their_mean_size": 47.5}}}, {"quantity": "the mean weak-field Hall coefficient at 295 K, for the phonons' own scattering, in 1e-10 m³/C", "methods_and_checks": ["Plane-wave PAW DFT, on perfect crystals at zero pressure, some of which may really be disordered, or stable only at another pressure or temperature. The main method is r²SCAN. The linearised Boltzmann equation was solved at 295 K, at each functional's own 0 K lattice and without spin–orbit coupling, with harmonic phonons and their couplings from density-functional perturbation theory. It leaves out thermal expansion, anharmonicity, defects and all other scattering. The mean is a third of the Hall tensor's trace, and is negative for electrons. Our Hall coefficients missed their lab check, which was fixed beforehand for equal paths. In 15 nonmagnetic compounds at room temperature, two of them silicides and none an aluminide, the main method's differed from the measured ones by a median 59%, with one sign wrong, and 5 of 14 elements' signs were wrong too. For equal times the compounds' differed by 57%, with no sign wrong. With the phonons' own scattering they differed by 39%, with no sign wrong, in the 14 that gave a value. Most of the measurements are of films or were read off figures, and three doubtful ones were left out. Other studies of three of our worst misses, which we looked for only afterwards, differ from those used by up to tenfold and lie nearer to ours, so these figures may overstate our errors up to twofold."], "members": [{"member": "Al3Hf (I4/mmm)", "r²SCAN": 0.572, "PBEsol": 0.519, "RPBE": 0.66}, {"member": "HfAl (Cmcm)", "note": "In HSE06 the program warned of a possible lower state, with a gap or unpaired spins, though true metals can get that warning too. None was searched for. In r²SCAN its ρλ differs 3-fold between directions, so a polycrystal's Hall coefficient can lie far from this mean.", "r²SCAN": 4.95, "PBEsol": 4.31, "RPBE": 4.5}, {"member": "Hf4Al3 (P6/mmm)", "note": "In HSE06 the program warned of a possible lower state, with a gap or unpaired spins, though true metals can get that warning too. None was searched for. In r²SCAN its ρλ differs 2.7-fold between directions, so a polycrystal's Hall coefficient can lie far from this mean.", "r²SCAN": -2.24}, {"member": "Hf2Al (I4/mcm)", "note": "In HSE06 the program warned of a possible lower state, with a gap or unpaired spins, though true metals can get that warning too. None was searched for. In r²SCAN its ρλ differs 2.1-fold between directions, so a polycrystal's Hall coefficient can lie far from this mean.", "r²SCAN": 3.42}], "agreement": {"margin": 0.05, "all methods": {"on_each_member's_sign": {"agree": 2, "disagree": 0}, "on_each_pair's_order": {"agree": 1, "disagree": 0}}, "PBEsol against r²SCAN": {"on_each_member's_sign": {"agree": 2, "disagree": 0}, "on_each_pair's_order": {"agree": 1, "disagree": 0}, "mean_difference": -0.347, "mean_absolute_difference_as_percent_of_the_mean_size": 12.5, "mean_absolute_difference_in_changes_between_members_as_percent_of_their_mean_size": 13.4}, "RPBE against r²SCAN": {"on_each_member's_sign": {"agree": 2, "disagree": 0}, "on_each_pair's_order": {"agree": 1, "disagree": 0}, "mean_difference": -0.181, "mean_absolute_difference_as_percent_of_the_mean_size": 9.7, "mean_absolute_difference_in_changes_between_members_as_percent_of_their_mean_size": 12.3}}}, {"quantity": "the transverse magnetoresistance at 295 K, in 10 T and for a path of 10 nm, in %", "methods_and_checks": ["Plane-wave PAW DFT, on perfect crystals at zero pressure, some of which may really be disordered, or stable only at another pressure or temperature. The main method is r²SCAN. Every method takes the main one's 0 K lattice. The transport is semiclassical, and the scattering isn't calculated: all states are assumed to have equal paths. It's a mean over three axes at right angles, and has no lab check."], "members": [{"member": "Al3Hf (I4/mmm)", "r²SCAN": 0.59, "PBEsol": 0.61, "LAK": 0.6, "HSE06": 0.56, "r²SCAN with spin–orbit coupling": 0.53}, {"member": "HfAl2 (P6_3/mmc)", "r²SCAN": 7.1, "PBEsol": 7.1, "LAK": 7.5, "HSE06": 7.1, "r²SCAN with spin–orbit coupling": 5.5}, {"member": "Hf2Al3 (Fdd2)", "note": "In HSE06 the program warned of a possible lower state, with a gap or unpaired spins, though true metals can get that warning too. None was searched for.", "r²SCAN": 1.6, "PBEsol": 1.7, "LAK": 1.6, "HSE06": 1.6, "r²SCAN with spin–orbit coupling": 1.5}, {"member": "HfAl (Cmcm)", "note": "In HSE06 the program warned of a possible lower state, with a gap or unpaired spins, though true metals can get that warning too. None was searched for.", "r²SCAN": 1.1, "PBEsol": 1.2, "LAK": 1.1, "HSE06": 0.95, "r²SCAN with spin–orbit coupling": 0.98}, {"member": "Hf4Al3 (P6/mmm)", "note": "In HSE06 the program warned of a possible lower state, with a gap or unpaired spins, though true metals can get that warning too. None was searched for.", "r²SCAN": 2.3, "PBEsol": 2.2, "LAK": 2.0, "HSE06": 2.0, "r²SCAN with spin–orbit coupling": 2.2}, {"member": "Hf2Al (I4/mcm)", "note": "In HSE06 the program warned of a possible lower state, with a gap or unpaired spins, though true metals can get that warning too. None was searched for.", "r²SCAN": 2.1, "PBEsol": 2.3, "LAK": 1.9, "HSE06": 1.7, "r²SCAN with spin–orbit coupling": 1.9}], "agreement": {"margin": 0.01, "all methods": {"on_each_member's_sign": {"agree": 6, "disagree": 0}, "on_each_pair's_order": {"agree": 14, "disagree": 1}}, "PBEsol against r²SCAN": {"on_each_member's_sign": {"agree": 6, "disagree": 0}, "on_each_pair's_order": {"agree": 14, "disagree": 1}, "mean_difference": 0.0533, "mean_absolute_difference_as_percent_of_the_mean_size": 3.5, "mean_absolute_difference_in_changes_between_members_as_percent_of_their_mean_size": 5.1}, "LAK against r²SCAN": {"on_each_member's_sign": {"agree": 6, "disagree": 0}, "on_each_pair's_order": {"agree": 15, "disagree": 0}, "mean_difference": -0.015, "mean_absolute_difference_as_percent_of_the_mean_size": 6.2, "mean_absolute_difference_in_changes_between_members_as_percent_of_their_mean_size": 11.3}, "HSE06 against r²SCAN": {"on_each_member's_sign": {"agree": 6, "disagree": 0}, "on_each_pair's_order": {"agree": 15, "disagree": 0}, "mean_difference": -0.147, "mean_absolute_difference_as_percent_of_the_mean_size": 5.9, "mean_absolute_difference_in_changes_between_members_as_percent_of_their_mean_size": 8.2}, "r²SCAN with spin–orbit coupling against r²SCAN": {"on_each_member's_sign": {"agree": 6, "disagree": 0}, "on_each_pair's_order": {"agree": 15, "disagree": 0}, "mean_difference": -0.363, "mean_absolute_difference_as_percent_of_the_mean_size": 14.7, "mean_absolute_difference_in_changes_between_members_as_percent_of_their_mean_size": 21.9}}}]}